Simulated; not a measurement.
{"formula": "ScTi2NbN4", "space_group": "P2/m", "property": "plasma frequency and Fermi velocity", "method": {"name": "r²SCAN", "program": "The DFT code and BoltzTraP2 26.3.1", "known_error": "In our tests on 28 metals, its plasma frequencies missed the measured ones by 13% in the median and were mostly too high, most of all in the magnets Fe and FeSn, at 1.7 and 2.6 times the measured."}, "notes": ["BoltzTraP2 interpolated the bands from 13982 irreducible k-points. The sums over the Fermi surface are at 300 K, without spin–orbit coupling. The plasma frequency is Drude's, unscreened. All electrons are taken to have one mean free path λ, which isn't calculated. Correlations that make electrons heavier are left out."], "structure": {"cell": {"a": 5.304, "b": 3.057, "c": 5.318, "beta": 109.24}, "sites": [["Sc", "1a", 0, 0, 0], ["Ti", "1e", 0.5, 0.5, 0], ["Ti", "1g", 0.5, 0, 0.5], ["Nb", "1f", 0, 0.5, 0.5], ["N", "2m", 0.2623, 0, 0.7548], ["N", "2n", 0.2618, 0.5, 0.2545]], "relaxed_in": "r²SCAN", "starting_structure": "a calculated one from the Alexandria database"}, "values": {"plasma_frequency_eV": 6.39, "rms_fermi_velocity_1e5_m_per_s": 6.47, "resistivity_times_mean_free_path_1e-16_ohm_m2": 8.17, "lowest_plasma_frequency_eV": 5.37, "highest_plasma_frequency_eV": 6.91, "resistivity_times_mean_free_path_along_best_axis_1e-16_ohm_m2": 7.26, "resistivity_times_mean_free_path_along_worst_axis_1e-16_ohm_m2": 10.7}, "ground_state": {"method": "r²SCAN", "program": "dft", "energy_above_hull_meV_per_atom": 97, "magnetic_order": "none"}, "notes_on_the_results": {"notes": ["The plasma frequency is 6.91 eV at 2° from a, 6.79 along b and 5.37 at 2° from the normal to the ab plane, with a root mean square of 6.39. On their own k-mesh, these sums have 0.38 states per eV and atom at the Fermi level.", "The resistivity times λ is 7.26 × 10⁻¹⁶ Ω m² along a, 7.35 along b and 10.7 normal to the ab plane, with a harmonic mean of 8.17."]}, "run_times": {"this_property": ["r²SCAN single point with band energies, 17 runs (8 atoms, 560 k-points): from 6 s (bands at 320 k-points) to 18 s (bands at 1,621 k-points) on 16 vCPUs, summing to 3.1 min.", "BoltzTraP2, band interpolation and Boltzmann transport, 3 runs (8 atoms, 5 bands): from 8 s (250 irreducible k-points) to 16 s (1,744 irreducible k-points) on 4 vCPUs (Intel Xeon), summing to 32 s.", "BoltzTraP2, band interpolation and Boltzmann transport, 2 runs (8 atoms, 5 bands): 67 s (4,862 irreducible k-points) and 10 min (13,982 irreducible k-points) on 32 vCPUs (AMD EPYC).", "Together these used 6.9 vCPU-hours."]}}